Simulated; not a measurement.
{"film": "amorphous InGaZnO₄", "defect": "an oxygen vacancy", "method": "Plane-wave PAW DFT in VASP 6.6.1, with the potentials In_d, Ga_d_GW, Zn, O and H, at 450 eV, in a periodic amorphous cell of about 72 metal atoms, made self-consistent at the one k-point (¼, ¼, ¼). Each run begins with a rough one in PBEsol, which in a charged cell gives a BRMIX warning, as it starts from neutral atoms. Every run is a single point at a structure that r²SCAN relaxed in our DFT code, in a cell that a learned potential had quenched. A defect's structure is a minimum from a search about one site. It needn't be the lowest there, nor its charge the stable one. The cell has one defect for about 100 O, and a uniform background cancels any charge. Its O are matched to the perfect film's by the least movement, which also names any vacant site, and a distance from the defect is from the nearest of that site and its H. r²SCAN and LAK are meta-GGAs, and HSE06 is a screened hybrid. A hyperfine coupling, as ESR or ENDOR sees it, is between the cell's one unpaired electron and a nucleus, with the atoms at rest, scalar relativity and no spin–orbit coupling. It has an isotropic (Fermi contact) part and a dipolar one, and its principal values include both. The core's polarisation is included for O, and left out for the metals. The nuclear g-factors are 5.586 for ¹H, −0.758 for ¹⁷O, 1.231 for ¹¹⁵In, 1.344 for ⁶⁹Ga and 0.350 for ⁶⁷Zn, from PySCF's table. An atom's spin is that within its own sphere, so the atoms' spins add up to less than one, and H's small sphere holds only about 37% of a neutral H atom's. The spread is the share of the atoms over which the spin lies, by the participation ratio of their spins' sizes. The pattern's standard deviation is that in field of all the ESR lines together, resolved splittings included, from the couplings of all the cell's In, Ga and H, taken as those isotopes, over all directions, at a g of 2 and in a much greater field. It isn't one line's width, and where one nucleus gives most of it, ESR may see separate lines. In, Ga and Zn count as bonded to O within 2.65, 2.35 and 2.5 Å, and to H within 2.45, 2.2 and 2.25, and H to O within 1.3.", "film's_making": "The film is modelled by 8 cubic, periodic and stoichiometric cells of 168 atoms, with no surface and no hydrogen of their own. A learned potential cooled each from a melt, at 10 K/ps from 1,900 to 700 K, at no pressure. r²SCAN relaxed the cells to zero pressure, though a cube keeps a shear stress of about 1 GPa, and aged them: it put a vacancy (neutral, and +2) or a proton at each O, or a hydride beside each metal atom, relaxed, undid that and relaxed again, and kept any form that was over 0.04 eV lower with no O–O or metal–metal bond. A wider search can still find lower ones. A sputtered or ALD film isn't made so, and its structure may differ.", "known_errors": "Such a form is almost never the stable one, and many sites have none. Of about 2,100, 99% lay over the mean of the two neighbouring charges in HSE06, and a neutral H atom by 1.7 to 3.2 eV. In eight small radicals in r²SCAN, each element's largest principal values were on average within 3% of those of PySCF with all electrons. In another, whose spin lies in a p orbital of O, r²SCAN's isotropic part there was 50% too large, and HSE06's 4%. At a Zn with spin in its d shell, the core's term that is left out can exceed the isotropic coupling. In six defects' cells in r²SCAN, four k-points moved the largest isotropic coupling by at most 3%, though in three the gap closed, so a larger cell, which wasn't tried, might not hold the electron so. LAK's and HSE06's values are at r²SCAN's structure, and would differ at their own. No second code has repeated a film.", "lab_check": "Against the largest principal values at ten nuclei, of interstitial Zn in ZnSe, H in CaF₂, muonium in MgO and the radicals ZnH, GaO and InO, HSE06's median miss was 5%, with eight within 30%, which passes our bars of 15% and three quarters. r²SCAN's was 5%, and LAK's 6%. But the only Ga and In among them, in GaO and InO, were 46 and 68% too small in HSE06, 30 and 44% in r²SCAN, and 10 and 12% in LAK. We found no measured coupling of a vacancy, or in a film.", "series": "Hyperfine couplings: oxygen vacancies in amorphous InGaZnO₄", "cell": {"name": "cell 7, site 105", "atoms_with_no_defect": "In24 Ga24 Zn24 O96", "side_Å": 12.85, "film's_density_g/cm³": 5.84}, "charge": "+1", "metals_about_the_vacant_site_in_the_perfect_film": "In2GaZn", "atoms_within_4_Å_of_the_defect_or_described_below,_by_their_numbers_in_this_cell,_xyz_in_Å": "the vacant site: 0.00 0.00 0.00; O 149: -2.06 0.06 -0.57; In 20: -1.52 -0.74 1.32; In 5: 0.41 1.74 1.25; Ga 28: -1.04 -0.27 -2.09; O 101: 0.62 -1.10 -2.01; Zn 52: 2.17 -0.63 -0.97; O 162: 1.10 2.13 -0.73; O 119: -0.03 -2.08 1.98; O 163: 1.37 0.46 2.71; O 73: 3.04 0.62 0.25; O 98: 2.12 -2.31 0.09; In 21: 0.33 -3.04 -0.87; Zn 48: -2.46 2.08 -0.39; O 84: -0.81 1.43 -2.83; O 120: -1.35 3.05 0.99; O 85: -1.69 -2.94 -1.18; Ga 29: 0.69 2.74 -2.48; Zn 53: 0.77 -1.19 3.59; In 18: 3.27 -0.44 2.04; Ga 25: 3.01 2.38 -0.79; O 78: -2.92 0.08 2.66; In 7: -2.49 3.57 2.79; In 6: 2.13 2.03 4.00", "about_this_form": ["The perfect film here is a lower form of the cell, to which the search for this defect led."], "electrons": "one more than O²⁻, OH⁻, H⁻ and H₂ need", "spin's_spread": {"r²SCAN": 0.061, "LAK": 0.057, "HSE06": 0.053}, "atom_with_the_most_spin_in_its_sphere": {"r²SCAN": "In 5", "LAK": "In 5", "HSE06": "In 5"}, "nuclei,_which_are_any_H_and_the_atoms_with_the_most_spin_or_contact_density": [{"nucleus": "¹¹⁵In of atom 5", "neighbours": "O at 2.09, 2.13, 2.17 and 2.20 Å; nearest metal In at 3.14 Å", "from_the_defect_Å": 2.19, "in_the_perfect_film": "O at 2.09, 2.11, 2.11, 2.16 and 2.22 Å; nearest metal Zn at 3.21 Å", "moved_from_there_Å": 0.21, "spin_in_s,_p_and_d": {"r²SCAN": "0.081 0.047 0.009", "LAK": "0.086 0.054 0.007", "HSE06": "0.095 0.048 0.011"}, "isotropic_coupling_MHz": {"r²SCAN": 2495, "LAK": 2470, "HSE06": 2667}, "principal_values_MHz": {"r²SCAN": [2438, 2443, 2605], "LAK": [2405, 2410, 2595], "HSE06": [2604, 2609, 2788]}}, {"nucleus": "¹¹⁵In of atom 20", "neighbours": "O at 2.11, 2.11, 2.12 and 2.17 Å; nearest metal Zn at 3.06 Å", "from_the_defect_Å": 2.14, "in_the_perfect_film": "O at 2.13, 2.19, 2.20, 2.22, 2.24 and 2.24 Å; nearest metal Ga at 2.98 Å", "moved_from_there_Å": 0.42, "spin_in_s,_p_and_d": {"r²SCAN": "0.043 0.034 0.012", "LAK": "0.045 0.038 0.010", "HSE06": "0.051 0.035 0.012"}, "isotropic_coupling_MHz": {"r²SCAN": 1323, "LAK": 1331, "HSE06": 1419}, "principal_values_MHz": {"r²SCAN": [1275, 1280, 1416], "LAK": [1275, 1280, 1437], "HSE06": [1366, 1370, 1522]}}, {"nucleus": "¹⁷O of atom 163", "neighbours_(and_how_many_O_each_metal_has)": "Zn at 1.97 Å (5 O), In at 2.17 Å (4 O), In at 2.17 Å (5 O), In at 2.21 Å (5 O)", "from_the_defect_Å": 3.07, "in_the_perfect_film": "Zn at 1.98 Å (5 O), In at 2.16 Å (5 O), In at 2.17 Å (5 O), In at 2.19 Å (6 O)", "moved_from_there_Å": 0.13, "spin_in_s,_p_and_d": {"r²SCAN": "0.009 0.071 0.000", "LAK": "0.009 0.075 0.000", "HSE06": "0.010 0.072 0.000"}, "isotropic_coupling_MHz": {"r²SCAN": -78, "LAK": -81, "HSE06": -82}, "principal_values_MHz": {"r²SCAN": [-64, -64, -105], "LAK": [-68, -68, -108], "HSE06": [-68, -68, -110]}}, {"nucleus": "¹⁷O of atom 149", "neighbours_(and_how_many_O_each_metal_has)": "Ga at 1.85 Å (4 O), Zn at 2.07 Å (4 O), In at 2.12 Å (4 O), Zn at 2.38 Å (5 O)", "from_the_defect_Å": 2.14, "in_the_perfect_film": "Ga at 1.92 Å (5 O), Zn at 1.98 Å (5 O), Zn at 2.02 Å (4 O), In at 2.24 Å (6 O)", "moved_from_there_Å": 0.43, "spin_in_s,_p_and_d": {"r²SCAN": "0.007 0.064 0.000", "LAK": "0.007 0.068 0.000", "HSE06": "0.008 0.063 0.000"}, "isotropic_coupling_MHz": {"r²SCAN": -63.8, "LAK": -67.1, "HSE06": -67.8}, "principal_values_MHz": {"r²SCAN": [-51.1, -51.3, -88.9], "LAK": [-54.7, -54.8, -91.8], "HSE06": [-54.7, -54.9, -93.8]}}, {"nucleus": "¹¹⁵In of atom 7", "neighbours": "O at 2.06, 2.12, 2.15, 2.19 and 2.38 Å; nearest metal Ga at 3.06 Å", "from_the_defect_Å": 5.17, "in_the_perfect_film": "O at 2.06, 2.12, 2.15, 2.17 and 2.42 Å; nearest metal Ga at 3.07 Å", "moved_from_there_Å": 0.12, "spin_in_s,_p_and_d": {"r²SCAN": "0.002 0.001 0.000", "LAK": "0.002 0.001 0.000", "HSE06": "0.002 0.001 0.000"}, "isotropic_coupling_MHz": {"r²SCAN": 63.5, "LAK": 44.9, "HSE06": 53.0}, "principal_values_MHz": {"r²SCAN": [62.0, 62.2, 66.4], "LAK": [43.5, 43.7, 47.5], "HSE06": [51.4, 51.4, 56.1]}}, {"nucleus": "¹¹⁵In of atom 6", "neighbours": "O at 2.07, 2.08, 2.15, 2.17 and 2.18 Å; nearest metal In at 3.19 Å", "from_the_defect_Å": 4.97, "in_the_perfect_film": "O at 2.07, 2.07, 2.16, 2.17 and 2.19 Å; nearest metal In at 3.19 Å", "moved_from_there_Å": 0.06, "spin_in_s,_p_and_d": {"r²SCAN": "0.002 0.000 0.001", "LAK": "0.001 0.000 0.000", "HSE06": "0.002 0.000 0.001"}, "isotropic_coupling_MHz": {"r²SCAN": 52.0, "LAK": 38.4, "HSE06": 43.1}, "principal_values_MHz": {"r²SCAN": [50.2, 51.1, 54.8], "LAK": [36.5, 37.4, 41.3], "HSE06": [41.3, 42.1, 46.0]}}], "ESR_pattern's_standard_deviation_mT": {"whole": {"r²SCAN": 290.3, "LAK": 288.3, "HSE06": 310.4}, "without_the_nucleus_that_adds_most": {"r²SCAN": 136.5, "LAK": 137.0, "HSE06": 146.1}}, "run_times": ["r²SCAN single point with spin, and hyperfine couplings, in VASP (167 atoms): 2,698 s on 16 vCPUs (AMD EPYC).", "LAK single point with spin, and hyperfine couplings, in VASP (167 atoms): 4,125 s on 16 vCPUs (AMD EPYC).", "HSE06 single point with spin, and hyperfine couplings, in VASP (167 atoms): 4,557 s on 32 vCPUs (AMD EPYC)."]}